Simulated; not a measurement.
{"formula": "CeSmO2Cl2", "space_group": "P4mm", "property": "effective masses", "method": {"name": "r²SCAN+U without spin–orbit coupling or phonons, as the bare bands' conductivity masses, averaged over each edge's carriers at 300 K", "program": "Our DFT code and BoltzTraP2 26.3.1"}, "notes": ["A carrier's mass is the harmonic mean over directions.", "The distance to the next band is the least at one k-point, among the states within 0.1 eV of the edge.", "The masses are averaged over magnetic domains.", "A density-of-states mass is that of one band with both spins which would hold as many carriers.", "Real 4f levels, which are left out, can lie within the gap, and then take the place of a band edge.", "The moments are held in their order, which a real crystal may have lost at 300 K. Another order, even of nearly the same energy, can halve or double a heavy mass.", "Values are capped at 50 mₑ. A heavier mass is only rough, and the interpolation's noise can make it far too light.", "These masses can depend strongly on the U, and with the same U two codes differed by a quarter in one of our tests. Real carriers in such a crystal may hop as small polarons, which are left out.", "The remaining notes are on the crystal's structure and ground state.", "Sm is calculated as trivalent, with its 4f electrons held in the core, so their moment and levels are left out. Its PAW file is pslibrary's, regenerated with an added f projector that was set by agreement with VASP.", "Sm's empty 4f level may really lie below the conduction band, and narrow the gap.", "In our tests on UO₂, CeO₂ and CeF₃, the gap in r²SCAN+U was about 1 to 3 eV too narrow (against the measured gaps in Chen and Kaltsoyannis, J. Phys. Chem. C 126, 11426, 2022; Lukens et al., Chemical Science, 2023; and Itoh et al., Journal of Luminescence, 2009).", "r²SCAN+U can choose the wrong magnetic order, or give one to a crystal that really has none."], "caution": "Some of these results are doubtful; see the notes after them.", "values": {"electron_mass_mₑ": 1.9, "electron_masses_by_direction_mₑ": {"in the ab plane": 1.5, "along c": 5.6}, "electron_density_of_states_mass_mₑ": 1.2, "effective_density_of_conduction_states_at_300_K_per_cm3": 3.4e+19, "conduction_bottom_at": "Γ", "distance_to_the_next_conduction_band_of_its_spin_eV": 0.4, "distance_to_the_conduction_bottom_of_the_other_spin_eV": 0.49, "hole_mass_mₑ": 26, "hole_masses_by_direction_mₑ": {"in the ab plane": 18, "along c": "over 50"}, "hole_density_of_states_mass_mₑ": 11, "effective_density_of_valence_states_at_300_K_per_cm3": 9.1e+20, "valence_top_at": "Z", "distance_to_the_next_valence_band_of_its_spin_eV": 2.83, "distance_to_the_valence_top_of_the_other_spin_eV": 2.83}, "structure": {"cell": {"a": 4.032, "c": 6.818}, "sites": [["Ce", "1a", 0, 0, 0], ["Sm", "1b", 0.5, 0.5, 0.3456], ["O", "2c", 0.5, 0, 0.1771], ["Cl", "1a", 0, 0, 0.539], ["Cl", "1b", 0.5, 0.5, 0.7985]], "relaxed_in": "r²SCAN+U (U = 1 eV on Ce)", "starting_structure": "a calculated one from the Open Quantum Materials Database"}, "ground_state": {"method": "r²SCAN+U", "program": "our DFT code", "energy_above_hull_meV_per_atom": 4, "magnetic_order_without_the_4f_moments_of_Sm": "ferromagnetic", "kind_of_order_is_decided_in_this_method": false}, "notes_on_the_results": {"notes": ["Holes, whose edge lies at Z: 18.4 mₑ in the ab plane and 150 along c, with a harmonic mean of 26.0. Their density-of-states mass, that of one band with both spins which would hold as many carriers as all their valleys do, is 11.0 mₑ. At the edge's own wavevector, the next band of its spin lies 3.04 eV lower. Among the states within 0.1 eV of the edge, that vertical distance falls to about 2.83 eV. The other spin's edge lies about 2.83 eV lower.", "The gap of these bands, 1.42 eV, is well under HSE06's, 3.40, so their edges may be other states than the real ones, or have other shapes.", "The conduction band may be cerium's 4f, which r²SCAN misplaces.", "The remaining notes are on the crystal's structure and ground state.", "The magnetic order is undecided, since the lowest states are too close to rank with confidence.", "The gap depends on the order: in r²SCAN+U and on the same k-points, another state, with opposed spins and no net moment, has a gap that is 0.23 eV wider."], "on_the_method": {"known_error": "We have no test on magnets or on bands as narrow as its holes', whose masses depend strongly on the functional and the U, and whose real carriers often hop as small polarons."}}, "run_times": {"this_property": ["Our DFT code, r²SCAN+U single point with band energies, 2 runs (6 atoms, 384 k-points, spin-polarised): 89 s (bands at 72 k-points) and 2.5 min (bands at 96 k-points) on 4 vCPUs (Intel Xeon).", "Our DFT code, r²SCAN+U single point with band energies, 3 runs (6 atoms, 384 k-points, spin-polarised): from 30 s to 44 s (both of those: bands at 320 k-points) on 16 vCPUs (Intel Xeon), summing to 1.8 min.", "BoltzTraP2, band interpolation and Boltzmann transport (6 atoms, 4 bands, 246 irreducible k-points): 5 s on 4 vCPUs (AMD EPYC).", "Together these used 45 vCPU-minutes."]}}